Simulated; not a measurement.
{"formula": "NH4MnPO4·H2O", "space_group": "Pmn2_1", "property": "altermagnetism and spin splitting", "method": {"name": "r²SCAN+U+rVV10 (U = 1.7 eV on Mn)", "program": "dft", "known_error": "Its classing of a given order agreed with a second analysis for all 137 antiferromagnets in our tests, and r²SCAN overstated the largest splitting by 40% in the one metal that we set against photoemission (Yang et al., arXiv:2405.12575)."}, "notes": ["These values belong to the calculated collinear order, which may well not be the real one, and another order would have others.", "In the calculated order, spins are opposed in all of the Mn–Mn pairs at 3.76 Å and in none at 4.83 Å. The real crystal's pattern can be another.", "The remaining notes are on the crystal's structure and ground state.", "In our tests on oxides of divalent Mn or Ni, the gap in r²SCAN with a U was mostly too narrow, by up to 1.8 eV.", "r²SCAN+U+rVV10 can choose the wrong magnetic order, or give one to a crystal that really has none."], "caution": "Some of these results are doubtful; see the notes after them.", "structure": {"cell": {"a": 5.701, "b": 8.806, "c": 4.826}, "sites": [["N", "2a", 0, 0.0271, 0], ["H", "2a", 0, 0.9576, 0.1754], ["H", "2a", 0, 0.9623, 0.8184], ["H", "4b", 0.1358, 0.3013, 0.566], ["H", "4b", 0.1487, 0.0929, 1.004], ["Mn", "2a", 0, 0.4753, 0.1212], ["P", "2a", 0, 0.7005, 0.5533], ["O", "2a", 0, 0.2885, 0.4448], ["O", "2a", 0, 0.6689, 0.8628], ["O", "2a", 0, 0.8728, 0.501], ["O", "4b", 0.2164, 0.6263, 0.4087]], "relaxed_in": "r²SCAN+U+rVV10 (U = 1.7 eV on Mn)", "starting_structure": "a measured one, of the deuterated compound, from the Crystallography Open Database"}, "values": {"is_altermagnet": true, "largest_spin_moment_within_a_sphere_μB": 4.22, "wave_type": "d", "mean_splitting_in_the_top_1_eV_of_filled_states_eV": 0.004, "mean_splitting_in_the_bottom_1_eV_of_empty_states_eV": 0.002, "largest_splitting_in_those_filled_states_eV": 0.025, "is_clearly_below_other_sorts_of_order": false, "best_other_order_less_best_altermagnet_meV_per_magnetic_atom": 0.0}, "ground_state": {"method": "r²SCAN+U+rVV10", "program": "dft", "energy_above_hull_meV_per_atom": 0, "magnetic_order": "antiferromagnetic"}, "notes_on_the_results": {"notes": ["It is an altermagnet, of d-wave type. No translation or inversion takes one spin's atoms to the other's, but a twofold screw rotation does. So the two spins' bands are split, with a sign that changes across two surfaces through Γ. Of the orders that were searched, the best that isn't an altermagnet lies within 0.5 meV per Mn of it, which is too close to rank. That compares the best order of each sort on the structure and k-points of the search's rougher runs, and so leaves out what each gains by relaxing. The two oppose about the same shares of the near pairs of spins, so a list of orders by those shares may show them as one. An order that alternates from cell to cell is no altermagnet. For each of the 7 distinct ways to double the cell, the one that is most like this order was also run, with no atom moved from this order's own relaxed structure. The lowest of those, which alternates across the (010) planes, lies within 0.5 meV per Mn of it, which is too close to rank. The energy that is given for the best other order counts the lowest of the doubled cells too.", "The splittings leave out spin–orbit coupling, and are between each band and the same band of the other spin at its k-point. A mean splitting is over a mesh of 1,009 k-points that is skewed to keep off the planes where symmetry allows no splitting. The largest splitting found in the top 1 eV of the filled states is 0.025 eV, between −0.10 and −0.07 eV from the valence top, at a point near k = (0.5, 0.25, 0.14). Bands are paired in order of energy, which understates a splitting where they cross. Here k is in the reciprocal axes of the conventional cell."]}, "run_times": {"this_property": ["r²SCAN+U+rVV10 single point with band energies (28 atoms, 180 k-points, bands at 504 k-points, spin-polarised): 78 s on 16 vCPUs (AMD EPYC).", "r²SCAN+U+rVV10 single point, 8 runs (spin-polarised): from 19 s (28 atoms, 96 k-points) to 38 s (56 atoms, 48 k-points) on 16 vCPUs (AMD EPYC), summing to 4.0 min.", "Together these used 84 vCPU-minutes."]}}